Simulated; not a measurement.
{"formula": "Ba2InGa3Ge4", "space_group": "P-4m2", "property": "relaxed structure and formation energy", "method": {"name": "r²SCAN", "program": "dft", "known_error": "On alloys and other crystals with few anions or none in our tests, it missed measured formation enthalpies by 0.05 eV per atom and volumes by 1.5% on average. Its competing phases and elements may have used any of our builds. Put on one zero, their energies agreed within 0.13 meV per atom in nine of ten, but about one magnetic run in fifty ended in another state."}, "notes": ["A learned potential took the relaxation's first steps, and DFT finished it. No distortion of lower symmetry was looked for, except any that an order of spins or orbitals brings, so the crystal may be unstable against one.", "The hull is built from a list of measured and predicted phases of these elements, in the same method. Most of those were relaxed by a learned potential and then loosely by DFT, which in a few left the potential's cell as it was.", "The states at the Fermi level are averaged over about 0.1 eV.", "A label such as Ga1 counts that element's sites, in the structure's order.", "Our list of phases has no other structure of this formula, so none was compared."], "structure": {"cell": {"a": 4.878, "c": 10.1}, "sites": [["Ba", "2g", 0, 0.5, 0.2603], ["In", "1a", 0, 0, 0], ["Ga", "1b", 0.5, 0.5, 0], ["Ga", "2g", 0, 0.5, 0.6112], ["Ge", "1c", 0.5, 0.5, 0.5], ["Ge", "1d", 0, 0, 0.5], ["Ge", "2g", 0, 0.5, 0.868]], "relaxed_in": "r²SCAN", "before_relaxation": {"source": "a calculated one from the Alexandria database", "space_group": "P-4m2", "cell": {"a": 4.923, "c": 10.225}, "sites": [["Ba", "2g", 0, 0.5, 0.2583], ["In", "1a", 0, 0, 0], ["Ga", "1b", 0.5, 0.5, 0], ["Ga", "2g", 0, 0.5, 0.612], ["Ge", "1c", 0.5, 0.5, 0.5], ["Ge", "1d", 0, 0, 0.5], ["Ge", "2g", 0, 0.5, 0.8681]]}}, "values": {"formation_energy_eV_per_atom": -0.39, "energy_above_hull_meV_per_atom": 89, "cohesive_energy_eV_per_atom": 3.44, "band_gap_eV": 0.0, "states_at_fermi_level_per_eV_per_atom": 0.33, "unenhanced_sommerfeld_coefficient_mJ_per_K2_per_mol_of_atoms": 0.77, "density_g_per_cm3": 6.14, "volume_Å3_per_atom": 24.03, "magnetic_order": "none", "dimensions_of_bonding": 3, "is_polar": false, "nearest_neighbours_Å": {"Ga–Ge": 2.59, "In–Ge": 2.78, "Ba–Ge": 3.44}, "neighbours": {"Ba": "8 Ge (4 at 3.44 and 4 at 3.68 Å), 7 Ga (1 at 3.54, 2 at 3.59 and 4 at 3.69 Å) and 2 In at 3.59 Å [1 more Ge at 3.96 Å]", "In": "4 Ge at 2.78 Å, 4 Ga at 3.45 Å and 4 Ba at 3.59 Å", "Ga1": "4 Ge at 2.78 Å, 4 In at 3.45 Å and 4 Ba at 3.59 Å", "Ga2": "5 Ge (1 at 2.59 and 4 at 2.69 Å) and 5 Ba (1 at 3.54 and 4 at 3.69 Å)", "Ge1 and Ge2": "4 Ga at 2.69 Å, 4 Ba at 3.44 Å and 4 Ge at 3.45 Å", "Ge3": "3 Ga (1 at 2.59 and 2 at 2.78 Å), 2 In at 2.78 Å and 4 Ba at 3.68 Å [1 more Ba at 3.96 Å]"}, "lowest_mixture_of_other_formulas": [{"formula": "BaGa2Ge2", "space_group": "Pnma", "share_of_atoms": 0.75, "formation_energy_eV_per_atom": -0.49, "structure_is_by_analogy": true}, {"formula": "BaIn4", "space_group": "I4/mmm", "share_of_atoms": 0.125, "formation_energy_eV_per_atom": -0.513, "structure_is_from": "the Materials Project"}, {"formula": "BaGe2", "space_group": "Pnma", "share_of_atoms": 0.075, "formation_energy_eV_per_atom": -0.631, "structure_is_from": "the Materials Project"}, {"formula": "Ge", "share_of_atoms": 0.05}], "energy_above_that_mixture_meV_per_atom": 89}, "notes_on_the_results": {"notes": ["The formation energy is relative to bcc Ba, tetragonal In, α-Ga and diamond Ge.", "No moments survive from a start with parallel spins."]}, "run_times": {"relaxation_and_ground_state": ["The learned potential PET-MAD, first guess at the structure, which DFT may not use (10 atoms): 12 s on 4 vCPUs (Intel Xeon).", "r²SCAN single point, 4 runs (10 atoms): from 13 s (128 k-points, light settings) to 26 s (384 k-points) on 4 vCPUs (AMD EPYC), summing to 78 s.", "r²SCAN relaxation (10 atoms, 192 k-points, 5 steps): 9 s on 16 vCPUs (AMD EPYC).", "r²SCAN single point with band energies (10 atoms, 192 k-points, bands at 121 k-points): 18 s on 16 vCPUs (AMD EPYC).", "Together these used 13 vCPU-minutes."]}}